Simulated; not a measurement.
{"formula": "Cu3Al", "space_group": "Fm-3m", "property": "pair of antisites", "of": {"defect": "Al and Cu on each other's sites", "charge": 0}, "method": {"name": "r²SCAN supercell, relaxed in a fixed cell", "program": "dft", "known_error": "It wasn't checked against measurement; in seven tests a larger cell changed it by up to 0.34 eV, and may change it by more where the two atoms aren't neighbours or leave their sites."}, "notes": ["Two nearby atoms of unlike elements, from among Al and Cu, were exchanged in a supercell of 64 atoms that repeats every 10.0 Å, and all atoms were relaxed in the fixed cell.", "An element's sites are numbered in the order in which the structure lists them.", "The remaining notes are on the crystal's structure and ground state.", "A real form can lie above another if it is made at high pressure or temperature. DFT can also misrank two forms, as r²SCAN puts rutile above anatase, and hcp Co above bcc."], "structure": {"cell": {"a": 5.782}, "sites": [["Cu", "4a", 0, 0, 0], ["Cu", "8c", 0.25, 0.25, 0.25], ["Al", "4b", 0.5, 0.5, 0.5]], "relaxed_in": "r²SCAN", "starting_structure": "a calculated one from the Materials Project"}, "values": {"energy_to_exchange_two_nearby_atoms_eV": 0.34}, "ground_state": {"method": "r²SCAN", "program": "dft", "energy_above_hull_meV_per_atom": 17, "magnetic_order": "none"}, "notes_on_the_results": {"notes": ["The cheapest pair is Al–Cu1 (2.89 Å), whose exchange takes 0.34 eV.", "The mean distance to the atoms that were nearest to each site goes from 2.50 to 2.49 Å with Cu on Al's site (8 Cu) and from 2.50 to 2.51 Å with Al on Cu1's site (8 Cu).", "A learned potential (PET-OMat) gave DFT its first guesses, and found no other low minimum by pushing the atoms around this pair, leaving aside any in which it goes back. Also relaxed: Al–Cu2 (2.50 Å), 0.36 eV higher. That comparison is only on the relaxation's coarser k-points.", "The remaining notes are on the crystal's structure and ground state.", "The crystal lies 17 meV per atom above another structure of this formula, one from the Materials Project in space group Pmmn."]}, "run_times": {"this_property": ["The learned potential PET-OMat, relaxations of a supercell with an antisite pair (64 atoms, 2 defect positions): 18 s on 16 vCPUs (Intel Xeon).", "r²SCAN relaxation in a fixed cell, 2 runs (64 atoms, 3×3×3 k-mesh): 3.4 min (9 steps) and 15 min (6 steps) on 4 vCPUs (AMD EPYC).", "r²SCAN relaxation in a fixed cell (64 atoms, 3×3×3 k-mesh, 4 steps): 4 s on one H100 GPU.", "r²SCAN single point, 2 runs (64 atoms): 66 s (3×3×3 k-mesh, spin-polarised) and 2.7 min (6×6×6 k-mesh) on 16 vCPUs.", "r²SCAN single point, 5 runs: from 9 s (4 atoms, 3,456 k-points) to 3.4 min (64 atoms, 3×3×3 k-mesh, spin-polarised) on 4 vCPUs, summing to 8.7 min.", "r²SCAN single point (64 atoms, 6×6×6 k-mesh): 6 s on one H100 GPU.", "Together these used 2.9 vCPU-hours and 10 s of an H100.", "Its runs, timed or not, include those on the perfect crystal."]}}